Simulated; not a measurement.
{"formula": "MgGe4V2O12", "space_group": "P1", "property": "magnetic ground state among collinear orders", "method": {"name": "r²SCAN+U (U = 1 eV on V)", "program": "dft", "known_error": "On oxides and halides with a U in our tests, it told rightly whether a magnet has a net moment or is an antiferromagnet in 158 of 184, missed measured ordered moments by 0.3 μB on average, and gave an order to 10 of 11 that really have none. Its competing phases and elements may have used any of our builds. Put on one zero, their energies agreed within 0.13 meV per atom in nine of ten, but about one magnetic run in fifty ended in another state."}, "notes": ["The moments are spins alone, and a site's is that within a sphere whose radius is about 0.4 of its atom's shortest bond.", "A label such as V2 counts that element's sites, in the structure's order.", "In our tests on oxides, the gap in r²SCAN with a U missed measured ones by 0.5 eV on average, and was about as often too wide as too narrow.", "With a U, an order of the d orbitals can distort a crystal far more than it really does."], "caution": "Some of these results are doubtful; see the notes after them.", "structure": {"cell": {"a": 5.447, "b": 6.728, "c": 6.856, "alpha": 79.92, "beta": 73.41, "gamma": 72.31}, "sites": [["Mg", "1a", 0, 0, 0], ["Ge", "1a", 0.015, 0.5361, 0.8825], ["Ge", "1a", 0.5063, 0.3515, 0.0747], ["Ge", "1a", 0.5114, 0.9056, 0.6636], ["Ge", "1a", 0.9801, 0.1095, 0.4798], ["V", "1a", 0.4961, 0.8162, 0.187], ["V", "1a", 0.9892, 0.6307, 0.3668], ["O", "1a", 0.0114, 0.3475, 0.3502], ["O", "1a", 0.0859, 0.9258, 0.2951], ["O", "1a", 0.1583, 0.0299, 0.6712], ["O", "1a", 0.3501, 0.4173, 0.8725], ["O", "1a", 0.3938, 0.544, 0.2454], ["O", "1a", 0.4079, 0.8481, 0.9273], ["O", "1a", 0.583, 0.084, 0.1442], ["O", "1a", 0.6043, 0.7594, 0.451], ["O", "1a", 0.6507, 0.1177, 0.6049], ["O", "1a", 0.8545, 0.332, 0.9607], ["O", "1a", 0.9045, 0.7121, 0.0718], ["O", "1a", 0.9379, 0.6733, 0.6617]], "relaxed_in": "r²SCAN+U (U = 1 eV on V)", "starting_structure": "a calculated one from the Materials Project"}, "values": {"magnetic_order": "antiferromagnetic", "kind_of_order_is_decided_in_this_method": true, "net_moment_μB_per_formula_unit": 0.0, "site_moments_μB": {"V2": [1.48, -1.48], "V1": [1.51, -1.51]}, "list_of_orders": [{"order": "the ground state's order (spins opposed in all of the V1–V2 pairs at 3.12 Å, none at 3.21 Å, none at 5.51 Å and none at 5.66 Å)", "energy_meV_per_magnetic_atom": -0.5}, {"order": "spins opposed in all of the V1–V2 pairs at 3.12 Å, none at 3.21 Å, none at 5.51 Å and all at 5.66 Å", "energy_meV_per_magnetic_atom": -0.3}, {"order": "spins opposed in all of the V1–V2 pairs at 3.12 Å, none at 3.21 Å, all at 5.51 Å and none at 5.66 Å", "energy_meV_per_magnetic_atom": -0.2}, {"order": "parallel spins", "energy_meV_per_magnetic_atom": 0}]}, "ground_state": {"method": "r²SCAN+U", "program": "dft", "energy_above_hull_meV_per_atom": 43}, "notes_on_the_results": {"notes": ["By their coarse meshes of k-points, the list's energies can be several meV off.", "The crystal's relaxation began in space group C2 with 19 atoms in the primitive cell, and didn't keep that symmetry.", "Spins are opposed in all of the V1–V2 pairs at 3.10 Å and in none at 3.21 Å. The spins form (101) layers 1.5 to 3.1 Å apart, two up and two down.", "This is the lowest state found from 17 collinear starts. The list's distances and energies, per V, are from rougher runs with fewer k-points, on the structure relaxed from parallel spins. With the two compared states relaxed and with the full k-points, this state lies 1.4 meV per V below parallel spins. The list leaves out further states, from 0.0 up.", "The electrons with a U may settle in several states, and this is the lowest that a search found in this cell. The orbitals with a U have less symmetry than the starting structure, and the atoms were free to follow."]}}